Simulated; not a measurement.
{"formula": "LiFeSi2O6", "space_group": "P2_1/c", "property": "relaxed structure and formation energy", "method": {"name": "r²SCAN+U (U = 2.5 eV on Fe)", "program": "dft", "known_error": "On oxides and halides with a U in our tests, it missed measured formation enthalpies by 0.03 eV per atom and volumes by 1% on average. Its competing phases and elements may have used any of our builds. Put on one zero, their energies agreed within 0.13 meV per atom in nine of ten, but about one magnetic run in fifty ended in another state."}, "notes": ["A learned potential took the relaxation's first steps, and DFT finished it. No distortion of lower symmetry was looked for, except any that an order of spins or orbitals brings, so the crystal may be unstable against one.", "The hull is built from a list of measured and predicted phases of these elements, in the same method. Most of those were relaxed by a learned potential and then loosely by DFT, which in a few left the potential's cell as it was.", "The energies of the metals with a U, and of O₂, F₂ and Cl₂, each have a shift that is fitted to measured formation enthalpies.", "A label such as Si1 counts that element's sites, in the structure's order.", "The formation energy is relative to bcc Li, Fe's fitted energy, diamond Si and O₂'s fitted energy.", "In our tests on oxides, the gap in r²SCAN with a U missed measured ones by 0.5 eV on average, and was about as often too wide as too narrow.", "r²SCAN+U can choose the wrong magnetic order, or give one to a crystal that really has none."], "structure": {"cell": {"a": 9.27, "b": 8.715, "c": 5.267, "beta": 102.19}, "sites": [["Li", "4e", 0.249, 0.002, 0.0143], ["Fe", "4e", 0.2502, 0.6467, 0.016], ["Si", "4e", 0.0484, 0.1612, 0.2684], ["Si", "4e", 0.4508, 0.1617, 0.7029], ["O", "4e", 0.1087, 0.2336, 0.0245], ["O", "4e", 0.1167, 0.5081, 0.8016], ["O", "4e", 0.1321, 0.6666, 0.2975], ["O", "4e", 0.3682, 0.6647, 0.733], ["O", "4e", 0.3762, 0.5014, 0.2348], ["O", "4e", 0.3957, 0.2206, 0.4042]], "relaxed_in": "r²SCAN+U (U = 2.5 eV on Fe)", "before_relaxation": {"source": "a measured one from the Crystallography Open Database", "space_group": "P2_1/c", "cell": {"a": 9.26, "b": 8.664, "c": 5.265, "beta": 102.36}, "sites": [["Li", "4e", 0.2504, 0.009, 0.0137], ["Fe", "4e", 0.2502, 0.6479, 0.0149], ["Si", "4e", 0.0478, 0.161, 0.2702], ["Si", "4e", 0.4514, 0.1613, 0.7041], ["O", "4e", 0.1085, 0.2333, 0.0264], ["O", "4e", 0.116, 0.5086, 0.8037], ["O", "4e", 0.1327, 0.6673, 0.2963], ["O", "4e", 0.3674, 0.6653, 0.7323], ["O", "4e", 0.3785, 0.5032, 0.2322], ["O", "4e", 0.395, 0.2232, 0.407]]}}, "values": {"formation_energy_eV_per_atom": -2.678, "energy_above_hull_meV_per_atom": 0, "band_gap_eV": 2.95, "gap_is_direct": false, "least_direct_gap_eV": 2.99, "density_g_per_cm3": 3.43, "volume_Å3_per_atom": 10.4, "magnetic_order": "antiferromagnetic", "kind_of_order_is_decided_in_this_method": true, "net_moment_μB_per_formula_unit": 0.0, "dimensions_of_bonding": 3, "is_polar": false, "nearest_neighbours_Å": {"Si–O": 1.6, "Fe–O": 1.92, "Li–O": 2.03}, "neighbours": {"Li": "5 O (4 at 2.03 to 2.14 and 1 at 2.41 Å)", "Fe": "6 O at 1.92 to 2.16 Å [FeO₆ octahedron, uneven bonds, angles 81 to 100°]", "Si1 and Si2": "4 O at 1.60 to 1.64 Å [SiO₄ tetrahedron, angles 104 to 116°]", "O1": "2 Si at 1.63 Å (139° apart) and 1 Li at 2.41 Å", "O2 and O5": "1 Si at 1.60 Å, 1 Fe at 1.92 to 1.93 Å and 1 Li at 2.07 to 2.14 Å", "O3 and O4": "1 Si at 1.64 Å, 2 Fe at 2.03 to 2.16 Å and 1 Li at 2.03 Å", "O6": "2 Si at 1.63 Å (138° apart)"}, "shortest_distances_of_other_pairs_Å": {"Li–Si": 2.87, "Li–Fe": 2.93, "Si–Si": 3.05, "Fe–Fe": 3.19, "Fe–Si": 3.21}, "lowest_mixture_of_other_formulas": [{"formula": "SiO2", "space_group": "P3_221", "share_of_atoms": 0.36, "formation_energy_eV_per_atom": -3.12, "structure_is_from": "the Materials Project"}, {"formula": "Li2Si2O5", "space_group": "Ccc2", "share_of_atoms": 0.36, "formation_energy_eV_per_atom": -2.916, "structure_is_from": "the Materials Project"}, {"formula": "LiFe5O8", "space_group": "P4_332", "share_of_atoms": 0.28, "formation_energy_eV_per_atom": -1.789, "structure_is_from": "the Materials Project"}], "energy_above_that_mixture_meV_per_atom": -5}, "measured": ["Measured at 100 K: a = 9.260 Å, b = 8.664 Å, c = 5.265 Å and β = 102.36° (Redhammer et al., Physics and Chemistry of Minerals, 2001; COD 9006969). The relaxed volume is 0.8% larger. In the measured cell, the relaxed fractional coordinates put every atom within 0.07 Å of its measured place.", "The measured magnetic order is antiferromagnetic, in a commensurate pattern, by muon-spin relaxation and heat capacity, on small single crystals, at low temperature (Baker et al., arXiv:1002.1635, 2010).", "The measured Néel temperature is 18.5 K, by muon-spin relaxation, on small single crystals (Baker et al., arXiv:1002.1635, 2010).", "A real order can be non-collinear, or repeat over a longer distance than any of the few arrangements that are calculated.", "Measured: volume 10.35 Å³/atom (200 K, diffraction).", "Measured: volume 10.32 Å³/atom (100 K, diffraction)."], "notes_on_the_results": {"notes": ["Through its 5 O, Li shares edges with 3 Fe and 1 Si, and corners with 4 Si. Through its 6 O, Fe shares edges with 3 Li and 2 Fe, and corners with 6 Si. Through its 4 O, Si1 shares an edge with 1 Li, and corners with 2 Li, 3 Fe and 2 Si (Si–O–Si 139°). Through its 4 O, Si2 shares corners with 2 Li, 3 Fe and 2 Si (Si–O–Si 138°).", "Another structure of this formula, a measured one (COD 9006971) in space group C2/c, lies 1 meV per atom above the crystal, which counts as a tie, and has nearly the same volume.", "The relaxed crystal is itself among the listed phases, one from the Materials Project, and the Materials Project or the COD lists a sample in its space group.", "Occupations of the d shells' natural orbitals, out of 1 for each spin, with U = 2.5 eV on Fe: Fe, majority 1.00 × 3, 0.99 × 2 and minority 0.24, 0.23, 0.09 × 2, 0.07.", "The band gap is indirect, from a point near k = (0.19, 0.5, −0.2) to a point near k = (0.3, 0.5, −0.43). At their nearest, the two edges' k-points lie 0.28 Å⁻¹ apart. The least direct gap lies at the zone-boundary point k = (0, 0.5, 0). Here k is in the reciprocal axes of the conventional cell."]}, "run_times": {"relaxation_and_ground_state": ["The learned potential PET-OMat, first guess at the structure, which DFT may not use (40 atoms): 18 s on 4 vCPUs (AMD EPYC).", "r²SCAN+U single point, 19 runs (spin-polarised): from 10 s (40 atoms, 24 k-points, light settings) to 78 s (40 atoms, 96 k-points) on 16 vCPUs (AMD EPYC), summing to 6.6 min.", "r²SCAN+U single point (40 atoms, 24 k-points, light settings): 36 s on 4 vCPUs (AMD EPYC).", "r²SCAN+U relaxation (40 atoms, 24 k-points, spin-polarised, 6 steps): 25 s on 16 vCPUs (AMD EPYC).", "r²SCAN+U single point with band energies, 3 runs (40 atoms, 96 k-points, spin-polarised): from 68 s (bands at 10 k-points) to 97 s (bands at 44 k-points) on 16 vCPUs (AMD EPYC), summing to 4.2 min.", "Together these used 3.0 vCPU-hours."]}}